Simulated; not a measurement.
{"formula": "Re", "space_group": "P6_3/mmc", "property": "electron–phonon coupling and superconductivity", "method": {"name": "Harmonic phonons and their coupling to the electrons by linear response in PBEsol, with spin–orbit coupling, and then the isotropic Eliashberg equations, with an assumed μ* of 0.13, the conventional value (arXiv:cond-mat/9604124), which we take at the phonons' root mean square energy", "program": "dft", "known_error": "In our tests on 11 heavy superconductors it gave 0.4 to 3.4 times the measured transition temperatures, and typically 0.8 times."}, "notes": ["The mesh of phonons stands for a supercell 13 Å wide. The electrons' smearing of 0.4 eV, with which the phonons were calculated, can hide a weak charge-density wave.", "Our own script gets the gap at 0 K, which is Δ and not 2Δ, from the isotropic transition by Mitrović's fit, the coherence length from that gap, and the penetration depth from λ and the plasma energy, as means over directions for a crystal without defects.", "It's in PBEsol since the DFT code's linear response in r²SCAN doesn't take spin–orbit coupling."], "caution": "Some of these results are doubtful; see the notes after them.", "structure": {"cell": {"a": 2.758, "c": 4.462}, "sites": [["Re", "2c", "1/3", "2/3", 0.25]], "relaxed_in": "r²SCAN", "starting_structure": "a measured one from the Crystallography Open Database"}, "values": {"electron_phonon_coupling_lambda": 0.52, "three_lowest_branches_share_of_lambda_percent": 57, "most_strongly_coupled_share_of_the_zone_that_gives_half_of_lambda_percent": 41, "superconducting_temperature_K": 1.6, "superconducting_temperature_at_other_mu_star_K": {"0.10": 2.7, "0.16": 0.88}, "superconducting_temperature_anisotropic_K": 1.7, "superconducting_temperature_by_mcmillans_formula_K": 1.8, "superconducting_temperature_by_allen_and_dynes_formula_K": 1.8, "superconducting_gap_meV": 0.25, "gap_spread_percent": 38, "london_penetration_depth_nm": 38, "coherence_length_nm": 330, "sommerfeld_coefficient_with_phonon_enhancement_mJ_per_K2_per_mol_of_formula_units": 2.3, "states_of_both_spins_at_fermi_level_per_eV_per_atom": 0.65, "plasma_energy_eV": 6.4, "root_mean_square_fermi_speed_1e6_m_per_s": 0.59, "coupling_weighted_logarithmic_mean_phonon_energy_meV": 17, "coupling_weighted_root_mean_square_phonon_energy_meV": 18, "lambda_times_mean_square_phonon_energy_meV2": 160, "phonon_energy_below_which_half_of_lambda_lies_meV": 16, "highest_phonon_energy_meV": 25}, "measured": ["The measured resistivity is 19.3 μΩ cm, at 293 K (quoted by Wikipedia).", "The measured electron–phonon coupling is 0.46, by McMillan's formula (quoted by Shang et al., arXiv:1901.08633, 2019).", "The measured superconducting critical temperature is about 1.7 K (quoted by Pappas et al., Applied Physics Letters, 2018).", "A measured resistivity includes scattering by defects, and in a magnet by spins.", "The coupling isn't measured directly. It is fitted to a tunnelling spectrum, or worked out from the critical temperature with an assumed Coulomb repulsion.", "Measured: Sommerfeld coefficient 2.3 mJ/(K²·mol of atoms) (hex).", "Measured: electron–phonon coupling constant 0.46 (by McMillan's formula).", "Measured: superconducting temperature 1.699 K (natural isotopic composition).", "Measured: superconducting temperature 1.697 K (hexagonal).", "Measured: superconducting temperature 1.7 K (hexagonal)."], "ground_state": {"method": "r²SCAN", "program": "dft", "energy_above_hull_meV_per_atom": 0, "magnetic_order": "none"}, "notes_on_the_results": {"notes": ["The values aren't for the structure given, but for the one to which it relaxes again in PBEsol without spin–orbit coupling, where its volume is 1.0% smaller.", "The anisotropic transition temperature is from equations that let the gap vary over the Fermi surface, and follow the density of states away from the Fermi level. At a quarter of that temperature, the middle 90% of the states at the Fermi level have gaps of 0.22 to 0.32 meV, a spread of 38% of their mean.", "With an eighth of the points on the mesh for the Fermi surface, λ comes out 5% higher, and the transition 0.4 K higher. The full mesh's density of states is within 3% of the converged one. The phonons' own mesh wasn't refined. The phonons were calculated directly at none of the wavevectors that would double the primitive cell, so an instability there could be missed.", "The remaining notes are on the crystal's structure and ground state.", "Learned potentials relaxed some other structures of this formula and put them higher, and DFT didn't calculate them, so one may still be lower."]}, "run_times": {"this_property": ["PBEsol single point (2 atoms, 320 k-points): 1 s on 4 vCPUs (Intel Xeon).", "PBEsol relaxation, 2 runs (2 atoms): 15 s (3,564 k-points, 5 steps) and 23 s (8,640 k-points, 4 steps) on 4 vCPUs (AMD EPYC).", "PBEsol+SOC DFPT electron–phonon coupling with its ground state, Boltzmann resistivity and Eliashberg equations (2 atoms, 2,025 k-points, 75-point q-mesh, 38,400-point fine k- and q-mesh): 17 min on 60 vCPUs (Intel Xeon).", "Together these used 17 vCPU-hours."]}}